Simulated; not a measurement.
{"formula": "V7W2Mo2", "space_group": "C2/m", "property": "plasma frequency and Fermi velocity", "method": {"name": "r²SCAN", "program": "The DFT code and BoltzTraP2 26.3.1", "known_error": "In our tests on 28 metals, its plasma frequencies missed the measured ones by 13% in the median and were mostly too high, most of all in the magnets Fe and FeSn, at 1.7 and 2.6 times the measured."}, "notes": ["BoltzTraP2 interpolated the bands from 7676 irreducible k-points. The sums over the Fermi surface are at 300 K, without spin–orbit coupling. The plasma frequency is Drude's, unscreened. All electrons are taken to have one mean free path λ, which isn't calculated. Correlations that make electrons heavier are left out.", "These are the figures of the magnetic order that is given, and can change much with that order.", "The remaining notes are on the crystal's structure and ground state.", "r²SCAN can give a metal moments that are too large, or that the real one lacks, and can choose the wrong order."], "structure": {"cell": {"a": 12.705, "b": 4.282, "c": 6.655, "beta": 120.68}, "sites": [["V", "2a", 0, 0, 0], ["V", "4i", 0.091, 0, 0.4539], ["V", "4i", 0.1806, 0, 0.9139], ["V", "4i", 0.3625, 0, 0.8147], ["W", "4i", 0.4532, 0, 0.2671], ["Mo", "4i", 0.271, 0, 0.3587]], "relaxed_in": "r²SCAN", "starting_structure": "a calculated one from the Alexandria database"}, "values": {"plasma_frequency_eV": 5.06, "rms_fermi_velocity_1e5_m_per_s": 3.83, "resistivity_times_mean_free_path_1e-16_ohm_m2": 8.26, "lowest_plasma_frequency_eV": 4.91, "highest_plasma_frequency_eV": 5.18, "resistivity_times_mean_free_path_along_best_axis_1e-16_ohm_m2": 7.94, "resistivity_times_mean_free_path_along_worst_axis_1e-16_ohm_m2": 8.45, "spin_polarisation_of_current_percent": 13}, "ground_state": {"method": "r²SCAN", "program": "dft", "energy_above_hull_meV_per_atom": 6, "magnetic_order": "ferromagnetic"}, "notes_on_the_results": {"notes": ["The plasma frequency is 5.18 eV at 16° from a, 5.08 at 16° from the normal to the ab plane and 4.91 along b, with a root mean square of 5.06.", "The resistivity times λ is 7.94 × 10⁻¹⁶ Ω m² along a, 8.42 along b and 8.45 normal to the ab plane, with a harmonic mean of 8.26.", "The mean plasma frequency is 3.80 eV for the majority spin and 3.35 eV for the minority spin, which add in squares. In these sums the two spins have 0.35 and 0.59 states per eV and atom, with root-mean-square velocities of 4.69 and 3.20 × 10⁵ m/s. With one relaxation time, the current's spin polarisation is 13%, in favour of the majority spin."]}, "run_times": {"this_property": ["r²SCAN single point with band energies, 26 runs (11 atoms, 640 k-points, spin-polarised): from 35 s (bands at 537 k-points) to 59 s (bands at 591 k-points) on 16 vCPUs (AMD EPYC), summing to 21 min.", "BoltzTraP2, band interpolation and Boltzmann transport, 4 runs (11 atoms): from 9 s (18 bands, 144 irreducible k-points) to 62 s (20 bands, 2,684 irreducible k-points) on 4 vCPUs (AMD EPYC), summing to 98 s.", "BoltzTraP2, band interpolation and Boltzmann transport (11 atoms, 20 bands, 7,676 irreducible k-points): 2.4 min on 32 vCPUs (Intel Xeon).", "Together these used 7.1 vCPU-hours."]}}